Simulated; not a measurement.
{"formula": "EuCo2Si2", "space_group": "I4/mmm", "property": "Bader charges", "method": {"name": "r²SCAN, with Bader's analysis of the density", "program": "our DFT code", "known_error": "In our tests on over 100 crystals, our DFT code's and VASP's mean charges of an element differed by 0.01 e in the median, and by about 0.3 e at most, in perchlorates, where our DFT code's match a calculation with all the electrons."}, "notes": ["A Bader charge is not an oxidation state: in a salt it's usually smaller, and in an alloy it also counts how the atoms share the space.", "Our own script averages the atoms' charges, and gives any maximum of the density on a bond between two like atoms of a non-metal or metalloid to those atoms.", "Electrons between the atoms, as in an electride, count as an atom's unless the density has a maximum there.", "The remaining notes are on the crystal's structure and ground state.", "r²SCAN puts Eu's filled 4f levels too high, which narrows the gap of a compound of divalent Eu or closes it, and its volume can be 5% too small. It also binds trivalent Eu too weakly, by about 0.6 eV for each Eu atom beyond its usual error, in our test against measurement.", "r²SCAN can choose the wrong magnetic order in a metal."], "caution": "The crystal's structure or ground state is in some doubt; see the notes after the results.", "structure": {"cell": {"a": 3.89, "c": 10.087}, "sites": [["Eu", "2a", 0, 0, 0], ["Co", "4d", 0, 0.5, 0.25], ["Si", "4e", 0, 0, 0.3636]], "relaxed_in": "r²SCAN", "starting_structure": "a calculated one from the Materials Project"}, "values": {"mean_charges_e": {"Eu": 1.36, "Co": -0.57, "Si": -0.11}, "mean_basin_volumes_Å3": {"Eu": 17.2, "Co": 13.9, "Si": 15.7}}, "ground_state": {"method": "r²SCAN", "program": "our DFT code", "energy_above_hull_meV_per_atom": 0, "magnetic_order": "ferromagnetic", "kind_of_order_is_decided_in_this_method": false}, "notes_on_the_results": {"notes": ["The remaining notes are on the crystal's structure and ground state.", "The magnetic order is undecided, since the lowest states are too close to rank with confidence."]}, "run_times": {"this_property": ["Our DFT code, r²SCAN single point with Bader charges (5 atoms, 1,200 k-points, spin-polarised): 40 s on 4 vCPUs (AMD EPYC)."]}}